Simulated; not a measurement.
{"formula": "SnSe", "space_group": "Cmcm", "property": "effective masses", "method": {"name": "r²SCAN+rVV10 without spin–orbit coupling or phonons, as the bare bands' conductivity masses, averaged over each edge's carriers at 300 K", "program": "The DFT code and BoltzTraP2 26.3.1", "known_error": "In our tests against HSE06 with spin–orbit coupling, r²SCAN's mean masses were 8% off for the electrons of 12 semiconductors and 13% off for the holes of nine, which were mostly too light."}, "notes": ["The layers lie in the ac plane.", "A carrier's mass is the harmonic mean over directions.", "The distance to the next band is the least at one k-point, among the states within 0.1 eV of the edge.", "Spin–orbit coupling on its heavy atoms can change the masses markedly.", "Coordinates of k are in the reciprocal axes of the conventional cell.", "The remaining notes are on the crystal's structure and ground state.", "A real form can lie above another if it is made at high pressure or temperature. DFT can also misrank two forms, as r²SCAN puts rutile above anatase, and hcp Co above bcc."], "caution": "The crystal's structure or ground state is in some doubt; see the notes after the results.", "values": {"electron_mass_mₑ": 0.19, "electron_masses_by_direction_mₑ": {"along b": 0.073, "along c": 0.76, "along a": 1.4}, "electron_mass_within_layers_mₑ": 0.99, "electron_density_of_states_mass_mₑ": 0.45, "effective_density_of_conduction_states_at_300_K_per_cm3": 7.5e+18, "conduction_bottom_at": "zone-boundary point k = (0, 1, 0)", "distance_to_the_next_conduction_band_eV": 2.53, "hole_mass_mₑ": 0.12, "hole_masses_by_direction_mₑ": {"along c": 0.068, "along a": 0.12, "along b": 0.48}, "hole_mass_within_layers_mₑ": 0.087, "hole_density_of_states_mass_mₑ": 0.24, "effective_density_of_valence_states_at_300_K_per_cm3": 2.9e+18, "valence_top_at": "near k = (0, 1, 0.33)", "distance_to_the_next_valence_band_eV": 0.94}, "measured": ["Measured on SnSe (orthorhombic, distorted NaCl, Pnma): hole mass 0.15 m_e.", "Measured on SnSe (orthorhombic Pnma layered): hole mass 0.16 m_e (single crystal, along c, 20 K, ARPES).", "Measured on SnSe (orthorhombic, Pnma): hole mass 0.15 m_e (density-of-states).", "Measured on SnSe (orthorhombic Pnma (layered, black-phosphorus-like)): hole mass 0.2 m_e (Shubnikov-de Haas oscillations)."], "structure": {"cell": {"a": 4.249, "b": 11.787, "c": 4.224}, "sites": [["Sn", "4c", 0, 0.1252, 0.25], ["Se", "4c", 0, 0.3547, 0.25]], "relaxed_in": "r²SCAN+rVV10", "starting_structure": "a calculated one from the Materials Project"}, "ground_state": {"method": "r²SCAN+rVV10", "program": "dft", "energy_above_hull_meV_per_atom": 20, "magnetic_order": "none"}, "notes_on_the_results": {"notes": ["The remaining notes are on the crystal's structure and ground state.", "The crystal lies 20 meV per atom above another structure of this formula, one from the Materials Project in space group Pnma.", "In r²SCAN+rVV10, a gap as narrow as this crystal's is often half the real one, or less."]}, "run_times": {"this_property": ["r²SCAN+rVV10 single point with band energies, 6 runs (4 atoms, 216 k-points): from 8 s (bands at 6 k-points) to 38 s (bands at 320 k-points) on 4 vCPUs, summing to 1.9 min.", "BoltzTraP2, band interpolation and Boltzmann transport (4 atoms, 3 bands, 598 irreducible k-points): 41 s on 4 vCPUs (AMD EPYC).", "Together these used 10 vCPU-minutes."]}}